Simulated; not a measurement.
{"formula": "GeSi3", "space_group": "P-4m2", "property": "electronic permittivity and Born charges", "method": {"name": "HSE06 perturbation theory, with the ions held, on the structure from r²SCAN", "program": "dft", "known_error": "In our tests of HSE06 on 19 crystals without moments, the electronic permittivity was typically 2% from the measured one, and at worst 35% too low."}, "notes": ["The indices and the reflectance, at normal incidence, hold well below the gap and above the vibrations, and the polarisability is by Clausius and Mossotti's relation. A single permittivity is a mean over directions, and the single index and the reflectance follow from the mean electronic permittivity. The principal indices are listed lowest first, and the birefringence is their spread.", "Tensors have x along a and y in the plane of a and b, and a Born tensor is that of the atom at its site's listed position, with a row for each direction of the field. An element's sites are numbered in the structure's order.", "The structure's stability wasn't tested in HSE06."], "caution": "Some of these results are doubtful; see the notes after them.", "values": {"electronic_permittivity": 11.7, "refractive_index": 3.43, "principal_refractive_indices": [3.425, 3.425, 3.429], "birefringence": 0.004, "reflectance_below_the_gap": 0.3, "electronic_polarisability_Å3_per_formula_unit": 15.5, "electronic_permittivity_tensor": [[11.7, 0, 0], [0, 11.7, 0], [0, 0, 11.8]], "born_charges_e": [{"site": "Ge", "mean": 0.01, "tensor": [[-0.01, 0, 0], [0, -0.01, 0], [0, 0, 0.04]]}, {"site": "Si1", "mean": -0.09, "tensor": [[-0.07, 0, 0], [0, -0.07, 0], [0, 0, -0.11]]}, {"site": "Si2", "mean": 0.04, "tensor": [[0, 0, 0], [0, 0.08, 0], [0, 0, 0.03]]}]}, "structure": {"cell": {"a": 3.885, "c": 5.493}, "sites": [["Ge", "1a", 0, 0, 0], ["Si", "1c", 0.5, 0.5, 0.5], ["Si", "2g", 0, 0.5, 0.2549]], "relaxed_in": "r²SCAN", "starting_structure": "an ordered model of a disordered alloy, made by putting other elements into a structure from the Materials Project or the Crystallography Open Database and relaxing it with the learned potential PET-OMat"}, "ground_state": {"method": "r²SCAN", "program": "dft", "energy_above_hull_meV_per_atom": 8, "magnetic_order": "none"}, "notes_on_the_results": {"notes": ["Where the gap without exact exchange is narrow or closed, as it is here, HSE06's electronic permittivity can be far off.", "The remaining notes are on the crystal's structure and ground state.", "At its size, the gap in r²SCAN is typically 20 to 40% too narrow, by our tests, and can be under half the real one."]}, "run_times": {"this_property": ["HSE06 single point (4 atoms, 96 k-points): 6 s on 16 vCPUs (AMD EPYC).", "HSE06 DFPT permittivity and Born charges with their ground state (4 atoms, 96 k-points, 1,440-point k-mesh for the field's response in a reduced basis, 3×3×3 k-mesh for the exact exchange in that response): 3.1 min on 16 vCPUs (AMD EPYC).", "Together these used 51 vCPU-minutes."]}}